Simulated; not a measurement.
{"formula": "LaB3O6", "space_group": "C2/c", "property": "effective masses", "method": {"name": "r²SCAN without spin–orbit coupling or phonons, as the bare bands' conductivity masses, averaged over each edge's carriers at 300 K", "program": "The DFT code and BoltzTraP2 26.3.1", "known_error": "We have no test on bands as narrow as its electrons', whose masses depend strongly on the functional, and whose real carriers often hop as small polarons, while in our tests the holes' masses of nine semiconductors were 13% off HSE06's."}, "notes": ["A carrier's mass is the harmonic mean over directions.", "The distance to the next band is the least at one k-point, among the states within 0.1 eV of the edge.", "A density-of-states mass gives the effective density of states at 300 K, and can lie under the conductivity mass where a band isn't parabolic.", "Values are capped at 50 mₑ. A heavier mass is only rough, and the interpolation's noise can make it far too light.", "Coordinates of k are in the reciprocal axes of the conventional cell.", "The remaining notes are on the crystal's structure and ground state.", "The gap in r²SCAN is typically 20 to 30% too narrow, by our tests."], "caution": "Some of these results are doubtful; see the notes after them.", "values": {"electron_mass_mₑ": "over 50", "electron_masses_by_direction_mₑ": {"at 7° from a": 47, "along b": "over 50", "at 7° from the normal to the ab plane": "over 50"}, "electron_density_of_states_mass_mₑ": 32, "effective_density_of_conduction_states_at_300_K_per_cm3": 4.5e+21, "conduction_bottom_at": "Γ", "distance_to_the_next_conduction_band_eV": 0.0, "hole_mass_mₑ": 2.9, "hole_masses_by_direction_mₑ": {"at 2° from the normal to the bc plane": 1.2, "along b": 7.8, "at 2° from c": 13}, "hole_density_of_states_mass_mₑ": 6.2, "effective_density_of_valence_states_at_300_K_per_cm3": 3.9e+20, "valence_top_at": "near k = (0, 0.58, 0)", "distance_to_the_next_valence_band_eV": 0.12}, "structure": {"cell": {"a": 9.943, "b": 8.177, "c": 6.514, "beta": 127.08}, "sites": [["La", "4e", 0, 0.1993, 0.25], ["B", "4e", 0, 0.7783, 0.25], ["B", "8f", 0.2264, 0.4304, 0.08], ["O", "8f", 0.1028, 0.3124, 0.9893], ["O", "8f", 0.1062, 0.1142, 0.7164], ["O", "8f", 0.2012, 0.4161, 0.496]], "relaxed_in": "r²SCAN", "starting_structure": "a measured one from the Crystallography Open Database"}, "ground_state": {"method": "r²SCAN", "program": "dft", "energy_above_hull_meV_per_atom": 7, "magnetic_order": "none"}, "notes_on_the_results": {"notes": ["Electrons, whose edge lies at Γ: 46.7 mₑ at 7° from a, 63 along b and 70 at 7° from the normal to the ab plane, with a harmonic mean of 58. Their density-of-states mass, with all bands and valleys, is 31.8 mₑ. At the edge's own wavevector, the next band lies 0.04 eV higher. Among the states within 0.1 eV of the edge, that vertical distance falls to zero.", "HSE06 puts the conduction bottom near k = (0, 0.58, 0), so the electrons' masses may differ from these."]}, "run_times": {"this_property": ["r²SCAN single point with band energies, 5 runs (20 atoms, 48 k-points): from 10 s (bands at 76 k-points) to 28 s (bands at 320 k-points) on 16 vCPUs, summing to 1.7 min.", "r²SCAN single point with band energies (20 atoms, 48 k-points, bands at 2 k-points): 5 s on 4 vCPUs (AMD EPYC).", "BoltzTraP2, band interpolation and Boltzmann transport (20 atoms, 16 bands, 590 irreducible k-points): 7 s on 4 vCPUs (AMD EPYC).", "Together these used 27 vCPU-minutes."]}}